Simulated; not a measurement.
{"formula": "Rb2O2H2SeCl4", "space_group": "Cmc2_1", "property": "Pockels effect", "method": {"name": "r²SCAN perturbation theory for χ⁽²⁾, the Raman tensors, the Born charges and the vibrations at Γ, in a clamped cell at 0 K and at low optical frequency", "program": "The DFT code, with our own scripts for combining those by Veithen, Gonze and Ghosez's formula", "known_error": "In our tests on ten bulk crystals with gaps over 1.5 eV in r²SCAN, a main entry was typically 16% from the measured one and 0.6 to 1.3 times it, but three or four times off against films of AlN and GaN, and other entries were rougher."}, "notes": ["r is in Voigt's notation, with x, y and z along a, b and c. Symmetry gives the entries that aren't listed, and all change sign in the inverted crystal.", "Each largest value is over all polarisations of the light and directions of the field. The field's sense, which isn't given, is the one that makes r positive, and its parts' signs follow that.", "A field E changes the refractive index n by −n³rE/2.", "The groups that contain hydrogen are held in one orientation here. In a real crystal such groups often turn or are disordered, which can average their share of the effect away.", "A direction in square brackets is a lattice vector's.", "The remaining notes are on the crystal's structure and ground state.", "The gap in r²SCAN is typically 20 to 30% too narrow, by our tests."], "values": {"largest_r_pm_per_V": 5.42, "largest_n3r_pm_per_V": 26.1, "largest_n3r_over_the_permittivity_along_the_field_pm_per_V": 2.11, "of_the_largest_r": {"light_polarised": "at θ = 45° from z and φ = 0° from x", "field": "at θ = 85° from z and φ = 180° from x", "electrons_part_pm_per_V": 0.69, "ions_part_pm_per_V": 4.73, "clamped_permittivity_along_the_field": 15.2, "vibrations_that_give_most": [{"frequency_cm-1": 74, "part_pm_per_V": 3.52, "kinetic_energy": "53% on Rb and 45% on Cl"}, {"frequency_cm-1": 288, "part_pm_per_V": 0.7, "kinetic_energy": "70% on O and 15% on Se"}]}, "of_the_largest_n3r_over_the_permittivity": {"light_polarised": "along [011]", "field": "at θ = 45° from z and φ = −90° from x", "refractive_index": 1.692, "r_pm_per_V": 3.22, "electrons_part_pm_per_V": 0.45, "ions_part_pm_per_V": 2.77, "clamped_permittivity_along_the_field": 7.41, "vibrations_that_give_most": [{"frequency_cm-1": 70, "part_pm_per_V": 2.32, "kinetic_energy": "73% on Cl and 17% on Rb"}, {"frequency_cm-1": 74, "part_pm_per_V": -1.32, "kinetic_energy": "47% on Rb, 31% on Cl and 13% on Se"}]}, "r_pm_per_V": {"r51": 5.39, "r42": 3.91, "r33": -1.1, "r23": -0.29, "r13": 0.09}, "electrons_parts_pm_per_V": {"r51": 0.71, "r42": 0.9, "r33": -0.24, "r23": 0.69, "r13": 0.55}, "ions_parts_pm_per_V": {"r51": 4.69, "r42": 3.01, "r33": -0.86, "r23": -0.98, "r13": -0.46}, "refractive_indices_for_light_polarised": {"along a": 1.797, "along b": 1.806, "along c": 1.583}}, "structure": {"cell": {"a": 10.445, "b": 9.981, "c": 9.229}, "sites": [["Rb", "8b", 0.2141, 0.2411, 0], ["O", "4a", 0, 0.04, 0.9975], ["O", "4a", 0, 0.4546, 0.9498], ["H", "4a", 0, 0.0035, 0.4041], ["H", "4a", 0, 0.0331, 0.5663], ["Se", "4a", 0, 0.4876, 0.7785], ["Cl", "4a", 0, 0.2421, 0.7017], ["Cl", "4a", 0, 0.2654, 0.2897], ["Cl", "8b", 0.2376, 0.4955, 0.7492]], "relaxed_in": "r²SCAN", "starting_structure": "a measured one from the Crystallography Open Database"}, "ground_state": {"method": "r²SCAN", "program": "dft", "energy_above_hull_meV_per_atom": 0, "magnetic_order": "none"}, "notes_on_the_results": {"notes": ["The electrons' response keeps r²SCAN's own gap, which is about 3.3 eV on its k-mesh, though a mesh can miss the band edges. The cell is clamped, as above its acoustic resonances, so the part that a piezoelectric strain adds is left out.", "The product n³r is largest for about the same light and field as r.", "An assumed error of 0.06 eV/Å² in the force constants could change the r in the largest n³r over the permittivity by about 0.55 pm/V."]}, "run_times": {"this_property": ["r²SCAN DFPT Raman tensors and χ⁽²⁾ with their ground state (22 atoms, 18 k-points, 48-point k-mesh for the density and further k-points of its own for the field's response): 2.8 min on 16 vCPUs (Intel Xeon).", "r²SCAN DFPT Γ-point phonons, permittivity and Born charges with their ground state (22 atoms, 32 k-points, further k-points of its own for the field's response): 2.4 min on 16 vCPUs (Intel Xeon).", "Together these used 82 vCPU-minutes."]}}